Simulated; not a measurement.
{"material": "amorphous Ge₂₉Sb₁₄Se₅₇", "family": "infrared chalcogenide glasses", "design": {"base": "Se", "second": "Ge", "second_percent": 29, "third": "Sb", "third_percent": 14, "fourth": null, "fourth_percent": 0}, "nominal_atomic_percent": {"Ge": 29.0, "Sb": 14.0, "Se": 57.0}, "method": "One cell of this glass, which learned potentials quenched from the melt and DFT then relaxed. One cell's values scatter about the glass's. The melts were cooled under a load, which was chosen to bring six trial glasses near their measured densities. So fast a quench leaves more disorder than a real glass has, and the composition may really crystallise or unmix. VASP then calculated the cells in r²SCAN+rVV10 at one k-point, without spin. A cell counts as relaxed if no force is over 0.15 eV/Å. A learned potential proposes how the ions follow a strain or a field, and directions in which it slides are pinned. That can leave one cell's modulus a fifth too high. The moduli are Voigt's averages, an upper bound. Neighbours are counted within 0.4 Å of the sum of their covalent radii but not across four-membered rings, and their means are over the atoms. The mean bond length averages each kind of bond's median. The formation energy is from the elements' crystals and molecules, whose runs had their own cutoff and k-meshes, with no correction. The electrons' responses are plain r²SCAN's. The spectrum is of independent electrons on a finer mesh, with the empty bands raised by HSE06's shift. Tauc's line is fitted where α is 100,000 to 400,000 per cm. The index is at 1550 nm, from that spectrum alone. The index leaves out the defects' absorption, below the Tauc gap or under 0.25 eV in r²SCAN. A nearly gapless cell's index can be a fifth from the others'.", "check_against_measurements": {"summary": "Against measurements on chalcogenide films and glasses, this method's mean error, and its root-mean-square error in a change, were: density 3% low and 4% (32 cases, and 1 with no value); Young's modulus 14% low and 20% (32 cases); index 7% high and 11% (18 cases); dielectric constant κ 4% high and 24% (8 cases, and 2 with no value); Tauc gap 22% low and 29% (27 cases). Over amorphous materials of all sorts, they were 1% high and 2% for 50 bond lengths, and 1% high and 13% for 53 coordination numbers. Between like materials the Tauc gap did no better than predicting no change. There were too few cases to judge dielectric constant κ. No formation energy or thermal conductivity was compared.", "properties": {"density": {"bar": "met", "least_change_taken_as_resolved": "10%"}, "Young's modulus": {"bar": "missed, with an error in a change of 20%, against a bar of 13% and 44% for predicting no change", "least_change_taken_as_resolved": "22%"}, "refractive index": {"bar": "missed, with an error in a change of 11%, against a bar of 3.5% and 22% for predicting no change", "least_change_taken_as_resolved": "13%"}, "mean bond length": {"bar": "missed, with an error in a change of 2.7% among films, against a bar of 2% and 22% for predicting no change", "least_change_taken_as_resolved": "4%"}, "mean coordination number": {"bar": "missed, with an error in a change of 13% (15% among films), against a bar of 10% and 69% for predicting no change", "least_change_taken_as_resolved": "17%"}}, "failed": {"Tauc gap, between like materials": "an error in a change of 29%, against a bar of 9% and 24% for predicting no change"}}, "atoms_in_the_cell": {"Ge": 29, "Sb": 14, "Se": 57}, "density_g_per_cm3": 4.741, "youngs_modulus_gpa": 24.698, "mean_coordination": 2.82, "mean_bond_length_angstrom": 2.5, "formation_energy_ev_per_atom": -0.158, "static_dielectric_constant": 16.224, "refractive_index": 3.121, "tauc_gap_ev": 1.228, "bulk_modulus_gpa": 18.823, "shear_modulus_gpa": 9.638, "electronic_dielectric_constant": 9.538, "hse06_gap_between_levels_at_gamma_ev": 0.64, "failures": [], "structure_from_the_learned_potential": {"cubic_cell_side_angstrom": 14.328, "positions_angstrom": {"Ge": [[11.258, 8.968, 4.285], [8.192, 0.088, 5.968], [12.147, 8.042, 6.38], [11.897, 0.296, 7.925], [6.272, 10.789, 11.994], [9.384, 10.306, 13.013], [2.641, 0.858, 0.136], [2.165, 1.042, 11.883], [3.815, 4.035, 13.312], [11.489, 8.7, 0.794], [10.448, 5.688, 8.394], [3.364, 12.69, 1.887], [13.244, 11.107, 10.531], [1.504, 13.88, 9.63], [4.265, 5.793, 5.423], [8.728, 4.286, 11.199], [4.767, 6.453, 1.572], [5.516, 5.696, 9.231], [13.545, 8.935, 11.973], [0.951, 1.498, 7.889], [11.721, 14.183, 11.758], [9.317, 1.917, 3.065], [3.187, 3.267, 9.738], [8.619, 7.974, 6.521], [3.462, 13.872, 5.812], [0.291, 12.737, 5.615], [5.079, 7.255, 7.334], [11.31, 2.0, 0.339], [11.185, 12.609, 0.649]], "Sb": [[7.612, 9.921, 2.07], [2.399, 10.664, 12.434], [4.657, 11.781, 8.871], [1.313, 7.09, 7.38], [10.809, 7.701, 10.15], [1.254, 4.843, 13.014], [4.151, 3.212, 6.234], [7.698, 3.451, 14.258], [3.737, 9.953, 3.749], [11.251, 11.677, 4.624], [11.653, 0.784, 3.913], [7.465, 12.277, 8.419], [11.757, 4.28, 1.808], [2.083, 3.849, 2.483]], "Se": [[0.835, 2.992, 11.202], [14.182, 9.172, 6.727], [6.591, 9.096, 6.97], [10.514, 13.931, 9.715], [5.526, 5.744, 13.693], [8.127, 9.775, 10.969], [7.658, 2.318, 11.876], [7.153, 0.516, 8.011], [3.297, 8.639, 8.019], [9.356, 4.29, 2.856], [9.942, 13.109, 12.965], [1.785, 0.093, 2.291], [12.076, 7.4, 13.253], [5.758, 3.491, 8.306], [4.082, 2.738, 1.098], [4.41, 2.156, 11.894], [5.139, 8.831, 1.466], [13.025, 2.344, 8.073], [1.083, 0.693, 5.515], [7.273, 1.347, 4.171], [5.131, 12.142, 3.406], [2.363, 11.606, 6.014], [4.376, 13.477, 14.255], [3.713, 14.188, 8.381], [13.742, 13.062, 12.049], [9.698, 12.27, 2.494], [1.307, 8.419, 13.046], [1.353, 10.858, 10.025], [9.012, 1.166, 0.782], [7.36, 6.191, 10.711], [4.513, 9.249, 11.837], [13.113, 12.585, 7.502], [8.448, 5.709, 7.064], [1.777, 3.723, 7.165], [10.278, 3.619, 9.527], [12.653, 10.784, 0.408], [9.073, 8.208, 0.749], [12.934, 3.032, 3.775], [10.323, 1.262, 6.319], [12.268, 5.692, 6.793], [9.572, 4.999, 13.367], [9.029, 8.057, 4.165], [12.567, 7.796, 2.706], [3.453, 5.642, 10.443], [0.381, 3.27, 0.607], [12.648, 0.13, 1.15], [5.814, 12.904, 10.996], [8.05, 12.099, 5.71], [10.414, 9.127, 7.797], [2.091, 10.669, 1.902], [13.662, 11.817, 3.65], [7.319, 11.444, 14.129], [2.131, 6.728, 4.877], [11.751, 2.159, 12.351], [2.379, 6.254, 1.494], [5.752, 5.489, 3.507], [13.341, 7.299, 10.123]]}}, "structure_relaxed_by_dft": {"cubic_cell_side_angstrom": 14.279, "positions_angstrom": {"Ge": [[11.232, 9.051, 3.903], [8.053, 0.403, 6.076], [12.083, 7.816, 5.904], [11.576, 0.532, 8.113], [6.142, 10.805, 11.877], [9.286, 10.305, 12.821], [2.768, 0.757, 0.24], [1.958, 0.599, 11.828], [3.969, 3.539, 13.55], [11.432, 8.58, 0.543], [10.304, 5.718, 8.311], [3.352, 12.296, 1.762], [13.123, 11.157, 10.415], [1.355, 13.802, 9.373], [4.39, 5.819, 5.427], [8.669, 4.412, 11.344], [4.747, 6.376, 1.578], [5.501, 5.621, 9.265], [13.453, 8.918, 11.721], [0.971, 1.445, 7.774], [11.617, 14.256, 11.836], [9.466, 2.016, 3.262], [3.148, 3.028, 9.818], [8.525, 7.932, 6.23], [3.486, 13.926, 5.639], [0.328, 12.365, 6.267], [5.095, 7.233, 7.408], [11.466, 1.921, 0.647], [11.088, 12.467, 0.743]], "Sb": [[7.519, 9.893, 1.98], [2.234, 10.581, 12.294], [4.507, 11.631, 8.559], [1.269, 6.981, 7.238], [10.64, 7.944, 9.747], [1.506, 4.549, 13.101], [4.119, 3.267, 6.221], [7.659, 3.634, 0.215], [4.123, 9.926, 4.006], [11.185, 12.137, 4.827], [11.625, 0.727, 4.282], [7.339, 12.29, 8.407], [12.108, 4.424, 1.672], [1.748, 3.95, 2.785]], "Se": [[0.903, 2.847, 11.184], [14.164, 8.92, 6.126], [6.542, 9.079, 6.84], [10.169, 0.063, 9.959], [5.497, 5.493, 13.699], [7.935, 9.723, 10.811], [7.52, 2.511, 12.107], [7.004, 0.591, 8.164], [3.23, 8.504, 8.118], [9.868, 4.377, 3.118], [9.88, 13.217, 13.074], [1.879, 14.016, 2.324], [11.948, 7.377, 12.85], [5.797, 3.472, 8.276], [4.472, 2.488, 1.317], [4.307, 1.82, 11.862], [5.176, 8.67, 1.225], [13.021, 2.356, 8.242], [0.998, 0.477, 5.532], [7.288, 1.76, 4.273], [5.36, 12.052, 3.077], [3.047, 11.43, 5.984], [4.119, 12.944, 13.928], [3.635, 14.097, 8.269], [13.635, 13.079, 11.975], [9.516, 12.037, 2.397], [1.242, 8.216, 12.692], [1.272, 10.914, 9.821], [9.118, 1.283, 0.996], [7.356, 6.295, 10.66], [4.4, 9.238, 11.797], [12.213, 12.674, 7.442], [8.347, 5.685, 6.912], [1.767, 3.793, 7.109], [10.262, 3.778, 9.681], [12.574, 10.679, 0.284], [9.025, 8.302, 0.452], [13.624, 4.287, 3.801], [10.153, 1.602, 6.464], [12.155, 5.549, 6.789], [9.58, 5.095, 13.453], [8.937, 7.938, 3.903], [12.411, 7.501, 2.381], [3.447, 5.457, 10.451], [0.521, 2.952, 0.686], [12.579, 14.204, 1.538], [5.669, 12.864, 10.81], [7.999, 12.392, 5.673], [10.366, 9.145, 7.335], [2.17, 10.309, 2.332], [13.61, 11.813, 3.992], [7.246, 11.462, 13.938], [2.318, 6.782, 4.814], [11.902, 2.195, 12.607], [2.352, 6.225, 1.479], [5.877, 5.568, 3.538], [13.166, 7.491, 9.716]]}}, "run_times": ["melt and quench on a learned NEP in LAMMPS, and an anneal on PET-MAD-S 1.6, 6 runs (100 atoms): 910 to 1,099 s each on 4 vCPUs (AMD EPYC).", "r²SCAN+rVV10 relaxation in VASP, 6 runs (100 atoms): 702 to 1,440 s each on 16 vCPUs (AMD EPYC).", "r²SCAN response to a field in VASP, 4 runs (100 atoms): 1,385 to 6,054 s each on 16 vCPUs (AMD EPYC, Intel Xeon).", "r²SCAN+rVV10 force constants in VASP, 4 runs (100 atoms): 364 to 931 s each on 16 vCPUs (AMD EPYC, Intel Xeon).", "r²SCAN+rVV10 elastic constants in VASP, 6 runs (100 atoms): 681 to 1,275 s each on 16 vCPUs (AMD EPYC, Intel Xeon).", "HSE06 levels in VASP, 4 runs (100 atoms): 152 to 231 s each on 16 vCPUs (AMD EPYC, Intel Xeon).", "r²SCAN optical spectrum in VASP, 4 runs (100 atoms): 486 to 941 s each on 16 vCPUs (AMD EPYC, Intel Xeon)."]}